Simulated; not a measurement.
{"formula": "Sr3HfV2O9", "space_group": "C2", "property": "Bader charges", "method": {"name": "r²SCAN+U (U = 1 eV on V), with Bader's analysis of the density", "program": "our DFT code", "known_error": "In our tests on over 100 crystals, our DFT code's and VASP's mean charges of an element differed by 0.01 e in the median, and by about 0.3 e at most, in perchlorates, where our DFT code's match a calculation with all the electrons."}, "notes": ["Sites are numbered by element in the order of the structure's list, and are given only where an element's atoms differ by 0.05 e or more.", "A Bader charge is not an oxidation state: in a salt it's usually smaller, and in an alloy it also counts how the atoms share the space.", "Our own script averages the atoms' charges, and gives any maximum of the density on a bond between two like atoms of a non-metal or metalloid to those atoms.", "The values leave out spin–orbit coupling.", "The remaining notes are on the crystal's structure and ground state.", "r²SCAN+U can choose the wrong magnetic order, or give one to a crystal that really has none.", "A U can give moments to a compound with one d electron that really has none, as it does the metal SrVO₃, and VO₂, whose ions really pair.", "With a U, an order of the d orbitals can distort a crystal far more than it really does."], "values": {"mean_charges_e": {"Sr": 1.63, "Hf": 2.64, "V": 2.22, "O": -1.33}, "charges_of_unlike_sites_e": {"O1": -1.33, "O2": -1.35, "O3": -1.34, "O4": -1.38, "O5": -1.26}, "mean_basin_volumes_Å3": {"Sr": 15.8, "Hf": 9.4, "V": 6.7, "O": 12.7}}, "structure": {"cell": {"a": 9.714, "b": 5.549, "c": 6.838, "beta": 90.98}, "sites": [["Sr", "2a", 0, 0, 0], ["Sr", "4c", 0.1658, 0.5008, 0.3278], ["Hf", "2b", 0, 0.0014, 0.5], ["V", "4c", 0.1664, 0.5032, 0.8401], ["O", "2a", 0, 0.4882, 0], ["O", "4c", 0.0863, 0.7483, 0.6791], ["O", "4c", 0.0892, 0.2658, 0.6732], ["O", "4c", 0.1697, 0.0034, 0.3262], ["O", "4c", 0.2499, 0.718, 0.0044]], "relaxed_in": "r²SCAN+U (U = 1 eV on V)", "starting_structure": "a calculated one from the Alexandria database"}, "ground_state": {"method": "r²SCAN+U", "program": "our DFT code", "energy_above_hull_meV_per_atom": 19, "magnetic_order": "antiferromagnetic"}, "notes_on_the_results": {"notes": ["The remaining notes are on the crystal's structure and ground state.", "The crystal's relaxation began in space group P-3m1 with 15 atoms in the primitive cell, and didn't keep that symmetry."]}, "run_times": {"this_property": ["Our DFT code, r²SCAN+U single point with Bader charges (30 atoms, 120 k-points, spin-polarised): 1.8 min on 16 vCPUs (AMD EPYC)."]}}